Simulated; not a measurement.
{"formula": "Ca3In2P4", "space_group": "Pnnm", "property": "Seebeck coefficient against doping and temperature", "of": {"carriers": "electrons"}, "method": {"name": "Boltzmann equation at a constant relaxation time, on r²SCAN's bands with spin–orbit coupling", "program": "The DFT code and BoltzTraP2 26.3.1", "known_error": "In our only tests with gaps over 1 eV in r²SCAN, on three oxides and TiCoSb, whose gaps reach 2.2 eV, it fell short of all 14 measured coefficients, typically by a third. Our checks add no k-points between the lines that a note describes, so a value can occasionally be off by several times what they show, above all where many bands cross near an edge, as in a supercell."}, "notes": ["Each mass is that of one parabolic band with as many electrons and the same conductivity or Seebeck coefficient.", "The values without an axis are for grains of all orientations side by side.", "While one sign of carrier conducts, the coefficient depends on how the relaxation time changes with energy, and not on its length. The second set of values has scattering in proportion to the density of states, which in doped crystals missed measurements by more, nearly always falling short, and sometimes had the wrong sign.", "The highest power factor is sought among the dopings of 10¹⁷ to 10²¹ per cm³ that give the coefficient the carriers' own sign, and leave the Fermi level within 0.5 eV of the gap.", "Doping only moves the Fermi level in the static crystal's bands, which is crude at 10²¹ per cm³. Phonon drag and polarons are left out, and whether the crystal can be so doped or so heated isn't calculated.", "The remaining notes are on the crystal's structure and ground state.", "The gap in r²SCAN is typically 20 to 30% too narrow, by our tests."], "caution": "The crystal's structure or ground state is in some doubt; see the notes after the results.", "values": {"net_doping_per_cm3": [1e+18, 1e+19, 1e+20, 1e+21], "seebeck_coefficient_microvolt_per_K": {"300 K": [-471, -278, -116, -19], "600 K": [-568, -371, -184, -44], "900 K": [-614, -420, -228, -72]}, "seebeck_coefficient_with_scattering_by_density_of_states_microvolt_per_K": {"300 K": [-406, -215, -70, -1], "600 K": [-507, -312, -137, -4], "900 K": [-558, -367, -179, -16]}, "seebeck_coefficient_by_axis_microvolt_per_K": {"a": {"300 K": [-493, -299, -124, -28], "600 K": [-576, -378, -185, -56], "900 K": [-603, -424, -230, -90]}, "b": {"300 K": [-453, -259, null, -38], "600 K": [-547, -350, null, -110], "900 K": [-611, -424, -240, -150]}, "c": {"300 K": [-470, -277, -118, -17], "600 K": [-569, -372, -185, -37], "900 K": [-616, -420, -226, -61]}}, "conductivity_over_relaxation_time_1e18_per_ohm_m_s": {"300 K": [0.068, 0.68, 6.4, 43], "600 K": [0.062, 0.62, 6.0, 42], "900 K": [0.057, 0.56, 5.4, 39]}, "conductivity_over_relaxation_time_by_axis_1e18_per_ohm_m_s": {"a": {"300 K": [0.018, 0.18, 2.0, 12], "600 K": [0.018, 0.18, 1.8, 13], "900 K": [0.017, 0.17, 1.7, 12]}, "b": {"300 K": [0.018, 0.17, 1.4, 7.7], "600 K": [0.014, 0.13, null, 9.3], "900 K": [0.012, 0.12, 1.1, 11]}, "c": {"300 K": [0.17, 1.7, 16, 110], "600 K": [0.16, 1.5, 15, 100], "900 K": [0.14, 1.4, 14, 94]}}, "undoped_seebeck_coefficient_microvolt_per_K": {"600 K": -109, "900 K": -137}, "undoped_seebeck_coefficient_with_scattering_by_density_of_states_microvolt_per_K": {"600 K": 328, "900 K": 94}, "undoped_seebeck_coefficient_by_axis_microvolt_per_K": {"a": {"600 K": 763, "900 K": 490}, "b": {"600 K": 442, "900 K": 281}, "c": {"600 K": -793, "900 K": -539}}, "undoped_conductivity_over_relaxation_time_1e18_per_ohm_m_s": {"600 K": 6.8e-05, "900 K": 0.0052}, "undoped_conductivity_over_relaxation_time_by_axis_1e18_per_ohm_m_s": {"a": {"600 K": 6.9e-05, "900 K": 0.0046}, "b": {"600 K": 2.6e-05, "900 K": 0.0019}, "c": {"600 K": 0.00011, "900 K": 0.0092}}, "undoped_carriers_of_each_sign_per_cm3": {"600 K": 580000000000000.0, "900 K": 5.3e+16}, "fermi_level_above_the_conduction_band_bottom_eV": {"300 K": [-0.07, -0.01, 0.08, 0.37], "600 K": [-0.21, -0.09, 0.05, 0.35], "900 K": [-0.37, -0.19, 0.01, 0.33]}, "conductivity_mass_in_electron_masses": {"300 K": [0.41, 0.41, 0.44, 0.65], "600 K": [0.45, 0.45, 0.47, 0.67], "900 K": [0.5, 0.5, 0.52, 0.72]}, "seebeck_mass_in_electron_masses": {"300 K": [0.84, 0.85, 0.93, 0.64], "600 K": [0.89, 0.89, 0.9, 0.75], "900 K": [0.88, 0.88, 0.87, 0.83]}, "highest_power_factor_over_relaxation_time_1e10_W_per_m_K2_s": {"300 K": 8.7, "600 K": 21, "900 K": 31}, "doping_at_that_power_factor_per_cm3": {"300 K": 9e+19, "600 K": 1e+20, "900 K": 2e+20}, "seebeck_coefficient_at_that_power_factor_microvolt_per_K": {"300 K": -125, "600 K": -156, "900 K": -165}, "gap_of_these_bands_eV": 1.15}, "structure": {"cell": {"a": 6.523, "b": 15.802, "c": 4.188}, "sites": [["Ca", "2a", 0, 0, 0], ["Ca", "4g", 0.2711, 0.1953, 0], ["In", "4g", 0.1374, 0.4116, 0], ["P", "4g", 0.2363, 0.8283, 0], ["P", "4g", 0.2528, 0.569, 0]], "relaxed_in": "r²SCAN", "starting_structure": "a calculated one from the Alexandria database"}, "ground_state": {"method": "r²SCAN", "program": "dft", "energy_above_hull_meV_per_atom": 0, "magnetic_order": "none"}, "notes_on_the_results": {"notes": ["The bands have a gap of 1.15 eV, against a gap of 1.15 eV without spin–orbit coupling.", "The sums count the calculated bands' states within 1.2 eV of the band edges, with BoltzTraP2's limit on the Fermi function's argument (fd._FD_XMAX) set to 60. For the second set, our script finds the mean squared velocity at each energy in bins of 0.005 meV, on up to eight randomly shifted k-meshes.", "BoltzTraP2 interpolated the bands from 487 k-points that symmetry leaves distinct, and misses further points near the edges by about 1 meV. The crystal's lattice planes lie up to 15.8 Å apart, so each k-point near a band edge was put on a line of 16 across the zone, at right angles to those planes. As a check, the sums were repeated with lines of half as many, and with a Fourier series that is smoother from one line to the next, each time with other random shifts. That changes the given tables of Seebeck coefficients and conductivities by 5% or less, with a coefficient's size taken as at least 86 μV/K and at most 500. Any that it changes by over 5%, or doesn't give, is null, as is an axis's coefficient wherever its conductivity is. So is any mass or power factor that rests on one, or itself changes by over 10%, or whose best doping isn't settled.", "The undoped values hang on the gap, and the coefficient above all on the assumption that electrons and holes have the same relaxation time. At 600 and 900 K the two sets disagree even in its sign, so the bands alone don't settle it. At 600 and 900 K they hold only for a perfect crystal, since a real one's defects can outnumber so few carriers. At 300 K so few carriers cross the gap that they aren't given.", "The remaining notes are on the crystal's structure and ground state.", "Learned potentials relaxed some other structures of this formula and put them higher, and DFT didn't calculate them, so one may still be lower."]}, "run_times": {"this_property": ["r²SCAN+SOC single point with band energies, 4 runs (18 atoms, 24 k-points): from 17 s (bands at 27 k-points) to 87 s (bands at 85 k-points) on 16 vCPUs, summing to 3.4 min.", "r²SCAN+SOC single point with band energies, 2 runs (18 atoms, 24 k-points): 2.3 min (bands at 166 k-points) and 3.1 min (bands at 167 k-points) on 16 vCPUs (Intel Xeon).", "BoltzTraP2, band interpolation and Boltzmann transport, 3 runs (18 atoms, 14 bands): from 16 s (487 irreducible k-points) to 22 s (270 irreducible k-points) on 4 vCPUs (AMD EPYC), summing to 60 s.", "Together these used 2.4 vCPU-hours."]}}